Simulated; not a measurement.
{"formula": "Y4GaGeN", "space_group": "Cmcm", "property": "Bader charges", "method": {"name": "r²SCAN, with Bader's analysis of the density", "program": "our DFT code", "known_error": "In our tests on over 100 crystals, our DFT code's and VASP's mean charges of an element differed by 0.01 e in the median, and by about 0.3 e at most, in perchlorates, where our DFT code's match a calculation with all the electrons."}, "notes": ["Sites are numbered by element in the order of the structure's list, and are given only where an element's atoms differ by 0.05 e or more.", "A Bader charge is not an oxidation state: in a salt it's usually smaller, and in an alloy it also counts how the atoms share the space.", "Our own script averages the atoms' charges, and gives any maximum of the density on a bond between two like atoms of a non-metal or metalloid to those atoms.", "Electrons between the atoms, as in an electride, count as an atom's unless the density has a maximum there."], "caution": "The crystal's structure or ground state is in some doubt; see the notes after the results.", "structure": {"cell": {"a": 6.491, "b": 15.372, "c": 6.49}, "sites": [["Y", "4c", 0, 0.0813, 0.25], ["Y", "4c", 0, 0.4198, 0.25], ["Y", "8d", 0.25, 0.25, 0], ["Ga", "4c", 0, 0.6133, 0.25], ["Ge", "4c", 0, 0.8876, 0.25], ["N", "4c", 0, 0.248, 0.25]], "relaxed_in": "r²SCAN", "starting_structure": "a calculated one from the Alexandria database"}, "values": {"mean_charges_e": {"Y": 1.65, "Ga": -2.3, "Ge": -2.28, "N": -2.0}, "charges_of_unlike_sites_e": {"Y1": 1.69, "Y2": 1.66, "Y3": 1.62}, "mean_basin_volumes_Å3": {"Y": 16.9, "Ga": 39.6, "Ge": 39.6, "N": 15.0}}, "ground_state": {"method": "r²SCAN", "program": "our DFT code", "energy_above_hull_meV_per_atom": 69, "magnetic_order": "none"}, "notes_on_the_results": {"notes": ["The remaining notes are on the crystal's structure and ground state.", "The ground state's bands, in r²SCAN, touch or overlap only slightly, and that functional can close a real gap."]}, "run_times": {"this_property": ["Our DFT code, r²SCAN single point with Bader charges (14 atoms, 288 k-points): 18 s on 16 vCPUs (Intel Xeon)."]}}